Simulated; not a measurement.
{"formula": "BaNi6Al12", "space_group": "R-3m", "property": "Bader charges", "method": {"name": "r²SCAN, with Bader's analysis of the density", "program": "our DFT code", "known_error": "In our tests on over 100 crystals, our DFT code's and VASP's mean charges of an element differed by 0.01 e in the median, and by about 0.3 e at most, in perchlorates, where our DFT code's match a calculation with all the electrons."}, "notes": ["Sites are numbered by element in the order of the structure's list, and are given only where an element's atoms differ by 0.05 e or more.", "A Bader charge is not an oxidation state: in a salt it's usually smaller, and in an alloy it also counts how the atoms share the space.", "Our own script averages the atoms' charges, and gives any maximum of the density on a bond between two like atoms of a non-metal or metalloid to those atoms.", "Electrons between the atoms, as in an electride, count as an atom's unless the density has a maximum there."], "structure": {"cell": {"a": 11.032, "c": 8.41}, "sites": [["Ba", "3a", 0, 0, 0], ["Ni", "18h", 0.1397, 0.8603, 0.599], ["Al", "18g", 0.3762, 0, 0.5], ["Al", "18h", 0.0903, 0.9097, 0.342]], "relaxed_in": "r²SCAN", "starting_structure": "a calculated one from the Alexandria database"}, "values": {"mean_charges_e": {"Ba": 1.18, "Ni": -3.1, "Al": 1.45}, "charges_of_unlike_sites_e": {"Al1": 1.62, "Al2": 1.29}, "mean_basin_volumes_Å3": {"Ba": 25.7, "Ni": 26.2, "Al": 9.4}}, "ground_state": {"method": "r²SCAN", "program": "our DFT code", "energy_above_hull_meV_per_atom": 88, "magnetic_order": "none"}, "run_times": {"this_property": ["Our DFT code, r²SCAN single point with Bader charges (19 atoms, 7×7×7 k-mesh): 42 s on 16 vCPUs (Intel Xeon)."]}}